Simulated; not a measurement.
{"step": "SiCl2F2* → SiClF2* + Cl*", "face": "ZrSi₂(021)", "about": "Part of a network of reactions for the thermal atomic layer deposition of ZrSi2 on itself. The slab was cut from the crystal at rev-vdW-DF2's lattice (a = 3.698, b = 14.789, c = 3.674 Å), and is 8.9 Å thick, with its lowest 56% of atoms held and Si outermost. In rev-vdW-DF2 it had the lowest surface energy, by only 2.8%, of 36 endings of 9 low-index faces that aren't polar, each in its smallest cell, at chemical potentials midway between those of the film's equilibria with its two neighbouring solids. In rev-vdW-DF2's tests of this slab with Cl, CO and an adatom, a finer k-mesh than the energies' moved an energy of adsorption by up to 0.02 eV (1.3%), a wider cell (where the site was the same) by 0.03 eV (2.3%), and more held layers by 0.10 eV (7.1%), where the percentages are of those energies' mean size. By rev-vdW-DF2's static energies this ending would take up more Si even at the film's Si-poor limit, so a lone fragment here binds to a face that would probably be partly covered.", "method": "Plane-wave PAW DFT in our DFT code. rev-vdW-DF2 made the structures and vibrations, from starts that learned potentials proposed, and r²SCAN+rVV10, optB88-vdW and RPBE are single points on those structures. optB88-vdW is close kin to rev-vdW-DF2, so their agreement shows little, and RPBE has no dispersion, so it binds large fragments too weakly. A star marks what is adsorbed. Each fragment is alone in its cell on a clean face, where a film that grows is crowded and rough. Energies are electronic, with no zero-point energy unless they say so. The slab is Zr18Si36, with its lowest 30 atoms held, in a cell of 0.92 nm² by 27.5 Å, with a dipole correction. Its k-mesh is 2×2 shifted for structures and 3×3 for energies, which are extrapolated from a Gaussian smearing of 0.2 eV. Each energy had a search for lower electronic states. rev-vdW-DF2's also tested for a magnet, and the other methods have spin only where it found one. Wavenumbers are with the slab held still, so by the reduced mass the stretch of a bond to one of its atoms is too low, by up to about half where that atom is much the lighter. Reactants and products are each at their lowest found, and apart, from runs that aren't among those timed here. For a metal complex that any cycle doses, a whole silane, H2, O2, O3 and N2O, that is only among the forms in which it lands from the gas. Free molecules and solids were relaxed in rev-vdW-DF2 too, in cells and meshes of their own, and each method has one cutoff for them and the slab. Atoms count as bonded within 1.22 times the sum of their covalent radii plus 0.1 Å, and hollows of different stacking aren't told apart.", "search": "The learned potential PET-MAD began 18 scans and 40 guesses with the bonds half made, and refined the lowest, which it also tried at 24 other places. Another learned potential climbed from 32 copies of the lowest tops. DFT tried 3 of the lowest paths, and a lower one may exist. Moves between sites and conformers are taken to be faster than the step. One calculator jumped between all these structures, which is the likely cause of any warning on its trajectory's energy.", "known_errors": ["Against 15 barriers of small molecules on Ru, Rh, Ir and NiAl, derived from measurements (three are those of functionals that match molecular beams, one of them RPBE), the mean absolute error was 0.41 eV (46% of the mean size) in rev-vdW-DF2, 0.50 (55%) in r²SCAN+rVV10, 0.35 (39%) in optB88-vdW and 0.16 (18%) in RPBE. On average rev-vdW-DF2 put the 7 from the gas 0.56 eV (77%) too low, the 5 splittings on the surface 0.29 eV (31%) too low and the 3 recombinations 0.28 eV (22%) too high. In rev-vdW-DF2, 29 differences between them of over 0.2 eV (0.87 on average) were 58% off, and 86% had the right sign. So rev-vdW-DF2 missed our pass mark (0.2 eV and 25%, with differences under 50% off and 85% right in sign). RPBE met it. Trends between faces are barely tested. No measured case had a halogen, a precursor or a large ligand, or was on Mo or a silicide.", "A random 162 steps were searched again on PET-MAD alone, about three times as hard and from another seed. In rev-vdW-DF2 its top was over 0.1 eV lower (about 14% of a typical barrier) in 24, and that much higher in 11. Only 10 of the lower ones were converged saddles that lead to the products, and those were at most 0.5 eV lower.", "As a test of the program alone, VASP made r²SCAN+rVV10 single points on the same structures for 1099 steps of smaller fragments without spin. Its barriers differed from our DFT code's by a mean 0.004 eV (0.6% of their mean size), and by at most 0.03."], "outcome": "The top is a saddle that was converged on DFT's forces, with a negative curvature along its mode. DFT relaxations from its two sides gave the structures before and after it. Those could stop at 0.05 eV/Å, so either may be a shelf and no true minimum. It's the highest point of a path of several stages, not all of which DFT followed. The reactants are still whole on both sides of this saddle, so it only changes how they're bound. ", "top_above_the_reactants_eV": {"rev-vdW-DF2": 0.31, "r²SCAN+rVV10": 0.33, "optB88-vdW": 0.33, "RPBE": 0.59, "range": "0.28 eV, 72% of their mean size (0.02 eV without RPBE)"}, "top_above_the_free_molecule_eV": {"rev-vdW-DF2": 0.01, "r²SCAN+rVV10": 0.01, "optB88-vdW": -0.07, "RPBE": 0.76, "range": "0.83 eV, 391% of their mean size (0.08 eV without RPBE)", "signs": "differ, but only by RPBE's"}, "reaction_energy_eV": {"rev-vdW-DF2": -1.53, "r²SCAN+rVV10": -1.61, "optB88-vdW": -1.46, "RPBE": -1.02, "range": "0.59 eV, 42% of their mean size (0.15 eV without RPBE)", "signs": "agree"}, "rates": {"about": "By transition-state theory, at kT/h over the highest in free energy of the top and the two sides, with no tunnelling, diffusion or count of equivalent paths. Where two fragments meet, a constant is per site, and is to be multiplied by both coverages. The adsorbate's atoms vibrate harmonically on a rigid slab, with imaginary modes and those under 50 cm⁻¹ raised to that, which understates the entropy of what is loosely bound.", "°C": [200, 300, 400], "forward": {"rev-vdW-DF2_zero_point_change_to_the_top_eV": -0.03, "rev-vdW-DF2_prefactor_over_the_top_at_300_°C_per_s": "8.5e+11", "log10_rate_constant_per_s": {"rev-vdW-DF2": [8.9, 9.4, 9.8], "r²SCAN+rVV10": [8.7, 9.3, 9.7], "optB88-vdW": [8.7, 9.3, 9.7], "RPBE": [6.0, 7.0, 7.8], "range": [2.9, 2.4, 2.0], "range_without_RPBE": [0.2, 0.1, 0.1]}}, "backward": {"rev-vdW-DF2_zero_point_change_to_the_top_eV": -0.01, "rev-vdW-DF2_prefactor_over_the_top_at_300_°C_per_s": "4.1e+12", "log10_rate_constant_per_s": {"rev-vdW-DF2": [-7.0, -3.5, -1.1], "r²SCAN+rVV10": [-8.0, -4.4, -1.9], "optB88-vdW": [-6.3, -3.0, -0.6], "RPBE": [-4.4, -1.4, 0.7], "range": [3.6, 3.0, 2.6], "range_without_RPBE": [1.7, 1.4, 1.3]}}, "from_the_gas": {"about": "Of an ideal gas that is trapped at every collision, and then either leaves or takes this step, on 15 sites a nm².", "collisions_per_site_and_s_at_10_Pa": [6900.0, 6300.0, 5800.0], "log10_chance_per_collision": {"rev-vdW-DF2": [-4.6, -4.4, -4.2], "r²SCAN+rVV10": [-4.5, -4.3, -4.2], "optB88-vdW": [-3.7, -3.7, -3.6], "RPBE": [-12.5, -10.9, -9.8], "range": [8.8, 7.2, 6.2], "range_without_RPBE": [0.9, 0.7, 0.6]}}}, "in_rev-vdW-DF2": {"apart": {"SiCl2F2*": "no bond to the slab", "Cl*": "Cl to 1 Si and 1 Zr", "SiClF2*": "Si to 1 Si; Cl to 1 Zr"}, "along_the_path": {"before": {"eV_against_the_top_on_the_structures_mesh": -0.27, "parting_Si2–Cl4_Å": 2.02, "bonded": "no bond to the slab"}, "top": {"eV_against_the_top_on_the_structures_mesh": 0.0, "parting_Si2–Cl4_Å": 2.08, "bonded": "Si to 1 Si; F to 1 Zr"}, "after": {"eV_against_the_top_on_the_structures_mesh": -0.85, "parting_Si2–Cl4_Å": 2.77, "bonded": "Si to 1 Si and 1 Zr; F to 1 Zr; Cl to 1 Zr"}}, "at_the_top": {"bonds_to_the_slab_Å": {"Si2–Si(s)": [2.81], "F3–Zr(s)": [2.47]}, "own_bonds_Å": {"F1–Si2": 1.6, "Si2–F3": 1.66, "Si2–Cl4": 2.08, "Si2–Cl5": 2.07}, "bader_charge_e": -0.31, "bader_charges_e": {"F1": -0.87, "Si2": 2.92, "F3": -0.9, "Cl4": -0.73, "Cl5": -0.72}, "work_function_eV": {"clean": 4.95, "with_it": 5.45}, "d_band_centre_of_the_bonded_atoms_when_clean_eV": 1.3, "largest_move_of_a_slab_atom_Å": 0.11, "wavenumbers_cm-1": "76i 26 39 44 82 85 154 188 238 262 311 430 512 687 854", "structure_Å": "F1 0.00 0.00 2.13; Si2 0.23 1.59 2.21; F3 -0.91 2.54 1.46; Cl4 2.18 2.25 2.39; Cl5 -0.47 1.94 4.13; Si(s) 0.97 1.17 -0.47; Zr(s) -1.29 2.72 -0.98"}}, "notes": ["SiCl2F2* is taken as it lands from the gas, with no full bond from its Si to the slab. A form with one may be much lower, and may be the one in which it lands on another face.", "In RPBE the reactant lies above the free molecule at this structure, so that method's rates here mean little."], "run_times": ["a search for a fragment's poses with the learned potential PET-MAD (59 atoms): 490 s on 16 vCPUs (Intel Xeon).", "a search for a step's saddles with the learned potential PET-MAD (59 atoms): 1,455 s on 16 vCPUs (Intel Xeon).", "rev-vdW-DF2 search for a saddle and its ends in our DFT code, with the learned potential PET-MAD choosing the steps, 2 runs (59 atoms): 454 to 606 s each on 16 vCPUs (AMD EPYC, Intel Xeon).", "rev-vdW-DF2 relaxation of a slab in our DFT code (54 atoms): 18 s on 16 vCPUs (AMD EPYC).", "rev-vdW-DF2 single point on a slab in our DFT code, with a search for lower electronic states, 3 runs (54 to 59 atoms): 10 to 330 s each on 16 vCPUs (AMD EPYC, Intel Xeon).", "r²SCAN+rVV10 single point on a slab in our DFT code, with a search for lower electronic states, 2 runs (54 to 59 atoms): 136 to 227 s each on 16 vCPUs (Intel Xeon).", "optB88-vdW single point on a slab in our DFT code, with a search for lower electronic states, 2 runs (54 to 59 atoms): 47 to 75 s each on 16 vCPUs (Intel Xeon).", "RPBE single point on a slab in our DFT code, with a search for lower electronic states, 2 runs (54 to 59 atoms): 21 to 42 s each on 16 vCPUs (AMD EPYC, Intel Xeon).", "searches for saddles and their ends with a learned potential, and not DFT (59 atoms): 14 s on one shared H100.", "rev-vdW-DF2 force constants of an adsorbate by finite differences in our DFT code (59 atoms): 280 s on 16 vCPUs (Intel Xeon)."]}